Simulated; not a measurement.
{"formula": "Ba2CrTaS6", "space_group": "Fm-3m", "property": "electric field gradients and quadrupole couplings", "method": {"name": "r²SCAN", "program": "dft", "known_error": "In our tests on 74 crystals, none a known magnet or with a U, 83 quadrupole couplings lay typically 10% from the measured ones, but small ones can be far off, and in four salts with nearly degenerate d orbitals Fe's Mössbauer splittings were mostly 1.6 to 3 times too large."}, "notes": ["The gradients are for atoms at rest. Vzz is the tensor's principal value of largest size. A coupling is the size of eQVzz/h, for the isotope's tabulated quadrupole moment Q (Stone, IAEA, INDC(NDS)-0833, 2021).", "Spin–orbit coupling is left out, which can move the gradients at and beside Ta. In our tests it moved some heavy elements' by next to nothing, and Bi's in Bi₂Se₃ by over half.", "The gradients are those of the magnetic state, whose order, uneven filling of the orbitals or slight distortion can give a site a gradient or an asymmetry that the structure's symmetry forbids. Where it makes a site's atoms differ, the largest is given. An NQR line leaves out the hyperfine field of that order, which would split it.", "The remaining notes are on the crystal's structure and ground state.", "With spin–orbit coupling a gap in r²SCAN is usually too narrow, so it needn't be nearer the real one than the gap without.", "r²SCAN can choose the wrong magnetic order, or give one to a crystal that really has none."], "caution": "The crystal's structure or ground state is in some doubt; see the notes after the results.", "values": {"sites": {"Ba": {"Vzz_1e21_V_per_m2": 0.007, "asymmetry": 0.0, "isotope": "137Ba", "quadrupole_coupling_size_MHz": 0.039, "highest_NQR_line_MHz": 0.02}, "Cr": {"Vzz_1e21_V_per_m2": 0.165, "asymmetry": 0.0, "isotope": "53Cr", "quadrupole_coupling_size_MHz": 0.597, "highest_NQR_line_MHz": 0.299}, "Ta": {"Vzz_1e21_V_per_m2": 0.068, "asymmetry": 0.0, "isotope": "181Ta", "quadrupole_coupling_size_MHz": 5.18, "highest_NQR_line_MHz": 1.11}, "S": {"Vzz_1e21_V_per_m2": 6.97, "asymmetry": 0.0, "Vzz_axis": "along ⟨100⟩ (along its bonds to Cr and Ta)", "isotope": "33S", "quadrupole_coupling_size_MHz": 11.7, "highest_NQR_line_MHz": 5.85}}}, "structure": {"cell": {"a": 9.645}, "sites": [["Ba", "8c", 0.25, 0.25, 0.25], ["Cr", "4a", 0, 0, 0], ["Ta", "4b", 0.5, 0.5, 0.5], ["S", "24e", 0.2486, 0, 0]], "relaxed_in": "r²SCAN", "starting_structure": "a calculated one from the Open Quantum Materials Database"}, "ground_state": {"method": "r²SCAN", "program": "dft", "energy_above_hull_meV_per_atom": 85, "magnetic_order": "antiferromagnetic"}, "notes_on_the_results": {"notes": ["Among the atoms of S, Vzz lies along 3 different directions.", "By Löwdin's projections, S's p orbital along the axis of Vzz holds 1.47 electrons, and the two across it 1.63 each on average. These counts move charge from anions to cations, so they compare only between sites with like neighbours, and to about 0.03 electron. In our tests an imbalance of under 0.2 electron followed the gradient poorly.", "The remaining notes are on the crystal's structure and ground state.", "Without a U, the gap in r²SCAN of a compound with moments on an open d shell can be several times too narrow."]}, "run_times": {"this_property": ["r²SCAN single point with electric field gradients (20 atoms, 108 k-points, spin-polarised): 19 s on 16 vCPUs (Intel Xeon).", "r²SCAN single point (20 atoms, 108 k-points, spin-polarised): 23 s on 16 vCPUs (Intel Xeon).", "Together these used 11 vCPU-minutes."]}}